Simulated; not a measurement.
{"formula": "LaFe2Al8", "space_group": "Pbam", "property": "altermagnetism and spin splitting", "method": {"name": "r²SCAN", "program": "dft", "known_error": "Its classing of a given order agreed with a second analysis for all 137 antiferromagnets in our tests, so it is as sure as the calculated order and structure."}, "notes": ["The remaining notes are on the crystal's structure and ground state.", "r²SCAN can give a metal moments that are too large, or that the real one lacks, and can choose the wrong order."], "structure": {"cell": {"a": 12.528, "b": 14.334, "c": 4.068}, "sites": [["La", "4g", 0.1599, 0.1812, 0], ["Fe", "4g", 0.0314, 0.5868, 0], ["Fe", "4g", 0.1478, 0.9014, 0], ["Al", "2a", 0, 0, 0], ["Al", "2d", 0, 0.5, 0.5], ["Al", "4g", 0.0929, 0.7451, 0], ["Al", "4g", 0.1679, 0.4532, 0], ["Al", "4h", 0.0272, 0.8678, 0.5], ["Al", "4h", 0.0479, 0.3215, 0.5], ["Al", "4h", 0.1578, 0.6199, 0.5], ["Al", "4h", 0.1676, 0.0056, 0.5], ["Al", "4h", 0.2325, 0.828, 0.5]], "relaxed_in": "r²SCAN", "starting_structure": "a calculated one from the Materials Project"}, "values": {"is_altermagnet": false, "largest_spin_moment_within_a_sphere_μB": 1.73, "best_other_order_less_best_altermagnet_meV_per_magnetic_atom": -18}, "ground_state": {"method": "r²SCAN", "program": "dft", "energy_above_hull_meV_per_atom": 0, "magnetic_order": "antiferromagnetic"}, "notes_on_the_results": {"notes": ["In the calculated order, spins are parallel out to 2.61 Å, and opposed in all of the Fe1–Fe1 pairs at 4.07 Å and in all of the Fe2–Fe2 pairs at 4.07 Å. An element's sites are numbered as they come in the structure. The real crystal's pattern can be another.", "It isn't an altermagnet, since a translation takes one spin's atoms to the other's, which makes the two spins' bands the same at every k-point. Of the orders that were searched, the best altermagnet lies 18 meV per Fe higher. That compares the best order of each sort on the structure and k-points of the search's rougher runs, and so leaves out what each gains by relaxing."]}}